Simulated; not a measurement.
{"what": "Modifying a surface, as before an etch: added F, on bare Al(110)", "coverage": "6 F atoms in the cell, which is 6.7 per nm², or 3/4 for each (1×1) cell of the unreconstructed face", "series": "The coverage changes, through 1, 2, 4, 6, 8, 12, 16 and 24 in the cell.", "method": "Plane-wave PAW DFT in our DFT code, with a smooth cutoff centred on 570 eV, a shifted 3×4 mesh, a dipole correction, and Gaussian smearing of 0.2 eV, extrapolated to zero. Slabs and gases were relaxed in r²SCAN+rVV10. RPBE and rev-vdW-DF2 are single points on the r²SCAN+rVV10 structures and lattice, and of those only rev-vdW-DF2 has dispersion. The cell keeps the untreated lattice, so a modified layer can be strained. Energies have no zero-point, thermal or spin–orbit terms, and none is a barrier. Each slab's energy had a search for lower electronic states, spin-polarised ones included. Each gas is the lowest of a few shapes, in each functional's own lowest spin, which needn't be the measured ground state.", "starting_surface": "Al₆₄, over 90.0 Å². The slab was cut from the bulk crystal, with 8 atomic layers. The lowest 3 are held at the bulk's places.", "search": "Basin hopping with short anneals, on the learned potentials PET-MAD-XS and PET-MAD-S (1.6), which have no spin, tried 6,696 structures, with the added atoms on the surface, in its bonds and beneath it. From the lowest, 200 more were tried on another learned potential. The lowest structures at a lower coverage (repeated at other sites) and with other added elements were also tried here, first on a learned potential. The surface's own atoms could move, but none was added or lost. A structure didn't count if a molecule had come off, if two like added atoms had bonded, if one lay among the held atoms, or if it stood over 6 Å above the starting top. DFT calculated 17 of them and relaxed 3, with PET-MAD-S choosing the optimiser's steps. DFT ranked them without spin, apart from the few that had a search for lower states. The lowest in this cell needn't be the real surface's form, nor one that it can reach.", "known_errors": "This kind's check against measurements passed for structures, and missed for energies and levels. In r²SCAN+rVV10, 25 bond lengths of adatoms on metals, Si and Ge were off by a mean 1.3% (0.03 Å), and the commonest site was right in all 30 layers, though for I on Ni(100) the lowest structure was a rebuilt one, and not the measured overlayer. It overbound H, O, Cl and I on metals by a mean 12% of the bond to the free atom (0.41 eV in 14 cases, against a mark of 8%), and by 28% in the four with a halogen. On those 14, rev-vdW-DF2 erred by 12% and RPBE by 5%. They take the lowest calculated coverage, which can be below the measured one. In r²SCAN+rVV10, eight changes of a work function, ionisation energy or electron affinity were off by a mean 38% (0.51 eV, against a mark of 25%), and 11 of 12 measured signs were right. The largest error was 87% (2.6 eV), for O on diamond, where the search found a rebuilt layer that the real surface needn't have. Against nine measured enthalpies of reactions among main-group gases, the bare electronic energies were off by a mean 2% (0.16 eV) in r²SCAN+rVV10, 8% in RPBE, 5% in rev-vdW-DF2 and 2% in HSE06. Against four of tungsten's fluorides, which also lack spin–orbit coupling, r²SCAN+rVV10 overbound by a mean 7% (0.9 eV). Removal energies haven't been checked against measurements, and aren't etch rates. They can jump by several eV between coverages, with how well the hole heals. Of about 1,600 whose remaining atoms another calculation also reached, a fifth were over 10% lower with the rest in its lowest known form. RPBE's removal energies can be far below the others'. In one test each on Si, TiN and HfO₂, relaxing the slabs in RPBE at its own volume raised them by 1, 5 and 19% (up to 0.65 eV), which closed under a fifth of that difference. A second search, twice as hard and from another seed, ended over 0.05 eV a cell above or below the first in 3 of 78 plain overlayers, and in 33 of 76 rebuilt layers. Those 33 differed by a median 3% of the mean reaction energy (0.04 eV), and four by over 10%. On the same structures and one k-point, VASP differed from our DFT code by a mean 0.7% in both 173 reaction energies (0.01 eV) and 100 removal energies (0.03 eV). Lower structures can still have been missed. A rebuilt layer's shift of levels depends on the structure that its search ended in, which all the methods share. In 76 such layers a second search moved it by a mean 22% (0.24 eV) in r²SCAN+rVV10, and by up to 2 eV, with a change of sign. It moved 78 plain overlayers' shifts by a mean 4%, and seven of those by 0.05 to 0.5 eV.", "lowest_structure_in_r²SCAN+rVV10": "Back bonds broken in the cell: 6. Added atoms that lie beneath a neighbour: 0. Atoms other than H, N, O, S and halogens that lie over 1.2 Å from the starting places that they best match: 1 Al (up to 5.2 Å; 1 lifted by over 1.5 Å, and at most 2.3).", "reaction_energies_eV (negative is downhill)": [{"reaction": "1/2 F₂(g) → F(surface)", "mean_from_the_starting_surface": {"r²SCAN+rVV10": -4.81, "RPBE": -4.25, "rev-vdW-DF2": -4.56}, "methods_on_its_sign": "they agree", "mean_from_4_to_6_in_the_cell": {"r²SCAN+rVV10": -4.99, "RPBE": -4.21, "rev-vdW-DF2": -4.65}}, {"reaction": "F(g) → F(surface)", "mean_from_the_starting_surface": {"r²SCAN+rVV10": -5.67, "RPBE": -5.23, "rev-vdW-DF2": -5.73}, "methods_on_its_sign": "they agree"}, {"reaction": "HF(g) → F(surface) + 1/2 H₂(g)", "mean_from_the_starting_surface": {"r²SCAN+rVV10": -2.0, "RPBE": -1.55, "rev-vdW-DF2": -1.85}, "methods_on_its_sign": "they agree"}], "taking_off_an_atom": {"about": "The energy to take one atom of the surface into the gas, alone or with ligands from within 5 Å. PET-MAD-S ranked up to 12 unlike atoms that have enough within that reach, mostly with only their own and the nearest others, and DFT relaxed what the easiest of those left behind. That had no further search, so each value is an upper bound on its reaction's energy in this cell. A lone atom was taken from a modified site. Bonds and moves are net changes, since a like atom can drop into the hole. Only these products were tried.", "from_this_surface": [{"leaves_as": "AlF(g)", "its_unpaired_electrons_in_r²SCAN+rVV10": 0, "energy_eV": {"r²SCAN+rVV10": 2.75, "RPBE": 1.72, "rev-vdW-DF2": 2.04}, "methods_on_the_sign": "they agree", "bonds_cut": {"Al–Al": 7, "Al–F": 2}, "its_ligands": "It had none of its 1 ligand, and took 1 from other atoms.", "atoms_tried": 12, "largest_move_of_the_rest_Å": 0.16}, {"leaves_as": "AlF₃(g)", "its_unpaired_electrons_in_r²SCAN+rVV10": 0, "energy_eV": {"r²SCAN+rVV10": 2.74, "RPBE": 1.4, "rev-vdW-DF2": 2.3}, "methods_on_the_sign": "they agree", "bonds_cut": {"Al–Al": 6, "Al–F": 6}, "net_bonds_gained_by_the_rest": {"Al–Al": 1}, "its_ligands": "It had none of its 3 ligands, and took 3 from other atoms.", "atoms_tried": 10, "largest_move_of_the_rest_Å": 1.19}], "from_the_starting_surface": [{"leaves_as": "Al(g)", "its_unpaired_electrons_in_r²SCAN+rVV10": 1, "energy_eV": {"r²SCAN+rVV10": 3.92, "RPBE": 3.27, "rev-vdW-DF2": 3.48}, "methods_on_the_sign": "they agree", "bonds_cut": {"Al–Al": 7}, "atoms_tried": 3, "largest_move_of_the_rest_Å": 0.09}]}, "the_modified_layer": {"about": "All in r²SCAN+rVV10, as means over each group. For the surface's own atoms, two numbers are the values before and after the modification. Bonds are judged by distance. A back bond joins two of the starting surface's atoms, other than H and terminal groups, and counts as broken once it's 25% longer or another atom has gone into it. ICOHP (more negative for a stronger covalent bond, and not a bond energy) and the bond order ICOBI come from our DFT code's own, still provisional projection, and compare only between bonds of the same elements. Bader's charges are left out where their basins are in doubt. Löwdin's depend on the projection, and show only trends.", "added_atoms": [{"atoms": "5 F, bonded to 2 Al", "height_over_those_Å": 0.68, "Bader_charge_e": -0.95, "Löwdin_charge_e": -0.47, "F–Al": {"length_Å": 1.83, "range_Å": [1.79, 1.91], "ICOHP_eV": -4.68, "ICOBI": 0.36}}, {"atoms": "1 F, bonded to 1 Al", "height_over_those_Å": 1.63, "Bader_charge_e": -0.87, "Löwdin_charge_e": -0.54, "F–Al": {"length_Å": 1.634, "ICOHP_eV": -7.74, "ICOBI": 0.66}}], "lowest_and_highest_added_atom_over_the_starting_top_Å": [0.46, 3.88], "mean_distance_to_the_nearest_like_added_atom_Å": {"F": 2.53}, "the_surface's_atoms": [{"atoms": "4 Al, bonded to 1 F of the added atoms", "rise_Å": 0.08, "Bader_charge_e": [-0.03, 0.53], "change_of_Löwdin_charge_e": 0.32, "back_bonds_an_atom": {"before": 8.0, "kept": 7.8, "broken": 0.2}, "kept_back_bonds": {"to": "Al", "length_Å": [2.799, 2.835], "ICOHP_eV": [-2.07, -2.0], "ICOBI": [0.334, 0.3]}}, {"atoms": "1 Al, bonded to 2 F of the added atoms", "rise_Å": 0.05, "Bader_charge_e": [-0.07, 0.98], "change_of_Löwdin_charge_e": 0.65, "back_bonds_an_atom": {"before": 7.0, "kept": 7.0}, "kept_back_bonds": {"to": "Al", "length_Å": [2.79, 2.862], "ICOHP_eV": [-2.21, -1.8], "ICOBI": [0.37, 0.248]}}, {"atoms": "1 lifted Al, bonded to 5 F of the added atoms", "rise_Å": 2.25, "Bader_charge_e": [-0.07, 2.63], "change_of_Löwdin_charge_e": 1.53, "back_bonds_an_atom": {"before": 7.0, "kept": 1.0, "broken": 6.0}, "kept_back_bonds": {"to": "Al", "length_Å": [2.821, 3.205], "ICOHP_eV": [-2.68, -0.38], "ICOBI": [0.471, 0.028]}}], "broken_back_bonds_in_the_cell": 6}, "levels_eV": {"work_function_before_and_after": {"r²SCAN+rVV10": [4.18, 5.11], "RPBE": [4.03, 4.95], "rev-vdW-DF2": [4.26, 5.2]}, "its_change": {"r²SCAN+rVV10": 0.93, "RPBE": 0.92, "rev-vdW-DF2": 0.94}}, "other_structures": {"others_that_r²SCAN+rVV10_relaxed_to_within_0.01_to_0.2_eV_a_cell": 1, "some_with_other_sites_or_bonds (which needn't be the next lowest)": [{"r²SCAN+rVV10_energy_above_this_one_eV_a_cell": 1.35, "added_atoms": "4 F bonded to 2 Al; 2 F bonded to 1 Al. Broken bonds of the surface's own: 0."}]}, "structure": {"about": "Relaxed in r²SCAN+rVV10, in Cartesian Å, and without its 40 deepest atoms.", "cell": [[11.281, 0.0, 0.0], [0.0, 7.977, 0.0], [0.0, 0.0, 29.0]], "added": ["F 4.21 5.93 15.70", "F 2.97 4.68 13.57", "F 2.98 7.18 13.56", "F 5.42 4.67 13.55", "F 5.44 7.16 13.54", "F 6.93 0.91 12.28"], "others": ["Al 4.19 5.93 14.07", "Al 2.69 4.06 11.87", "Al 2.72 7.86 11.86", "Al 5.56 7.81 11.86", "Al 5.71 4.10 11.84", "Al 11.22 4.01 11.78", "Al 11.27 7.97 11.76", "Al 8.49 4.05 11.76", "Al 4.20 2.01 10.71", "Al 7.09 1.96 10.69", "Al 1.42 1.99 10.52", "Al 9.87 1.97 10.50", "Al 9.84 6.04 10.47", "Al 4.17 5.93 10.44", "Al 1.36 5.97 10.41", "Al 7.06 5.99 10.40", "Al 8.45 0.04 9.07", "Al 5.66 0.06 9.07", "Al 5.66 3.95 9.05", "Al 2.81 3.96 9.03", "Al 11.25 3.98 9.02", "Al 2.82 0.03 9.02", "Al 0.01 0.02 8.99", "Al 8.46 3.98 8.99"]}, "run_times": ["r²SCAN+rVV10 relaxation of the starting surface in our DFT code, with other functionals' single points (64 atoms): 290 s on 16 vCPUs (AMD EPYC).", "r²SCAN+rVV10 relaxations of a gas in our DFT code, with other functionals' single points, 7 runs (1 to 4 atoms): 29 to 1,851 s each on 8 vCPUs (AMD EPYC, Intel Xeon).", "relaxations with the treatment undone, on the learned potential PET-MAD-S (1.6): 48 s on 32 vCPUs (Intel Xeon).", "r²SCAN+rVV10 relaxations of the surfaces that products leave behind, in our DFT code, with other functionals' single points, 2 runs (63 to 68 atoms): 539 to 571 s each on 32 vCPUs (AMD EPYC).", "basin hopping on the learned potentials PET-MAD-XS and PET-MAD-S (1.6), 2 runs (70 atoms): 545 to 997 s each on 16 vCPUs (AMD EPYC, Intel Xeon).", "random changes to structures, with no calculation: 6 s on 4 vCPUs (AMD EPYC).", "relaxations with a learned potential, and not DFT, 3 runs (70 atoms): 1 to 20 s each on one shared H100.", "r²SCAN+rVV10 relaxations of a coverage's candidates in our DFT code, with other functionals' single points (70 atoms): 720 s on 32 vCPUs (AMD EPYC)."]}